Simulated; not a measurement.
{"formula": "Ni", "space_group": "I4/mmm", "property": "Bader charges", "method": {"name": "r²SCAN, with Bader's analysis of the density", "program": "our DFT code", "known_error": "In our tests on over 100 crystals, our DFT code's and VASP's mean charges of an element differed by 0.01 e in the median, and by about 0.3 e at most, in perchlorates, where our DFT code's match a calculation with all the electrons."}, "notes": ["A Bader charge is not an oxidation state: in a salt it's usually smaller, and in an alloy it also counts how the atoms share the space.", "Our own script averages the atoms' charges, and gives any maximum of the density on a bond between two like atoms of a non-metal or metalloid to those atoms.", "Electrons between the atoms, as in an electride, count as an atom's unless the density has a maximum there.", "The remaining notes are on the crystal's structure and ground state.", "r²SCAN can give a metal moments that are too large, or that the real one lacks, and can choose the wrong order."], "structure": {"cell": {"a": 2.92, "c": 2.491}, "sites": [["Ni", "2a", 0, 0, 0]], "relaxed_in": "r²SCAN", "starting_structure": "a calculated one from the Alexandria database"}, "values": {"mean_charges_e": {"Ni": 0.0}, "mean_basin_volumes_Å3": {"Ni": 10.6}}, "ground_state": {"method": "r²SCAN", "program": "our DFT code", "energy_above_hull_meV_per_atom": 90, "magnetic_order": "ferromagnetic"}, "notes_on_the_results": {"notes": ["The remaining notes are on the crystal's structure and ground state.", "The crystal lies 90 meV per atom above another structure of this formula, a measured one (COD 9013024) in space group Fm-3m."]}, "run_times": {"this_property": ["Our DFT code, r²SCAN single point with Bader charges (1 atom, 27×27×27 k-mesh, spin-polarised): 54 s on 4 vCPUs (Intel Xeon)."]}}